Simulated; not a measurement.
{"formula": "ScCu4In", "space_group": "F-43m", "property": "Seebeck coefficient against doping and temperature", "of": {"carriers": "electrons"}, "method": {"name": "Boltzmann equation at a constant relaxation time, on HSE06's bands with spin–orbit coupling, as our own script fitted them to its levels and r²SCAN's", "program": "The DFT code and BoltzTraP2 26.3.1", "known_error": "In our tests on five undoped semimetals at 300 K, it had the wrong sign in two, and missed the measured coefficients by 8 to 79 μV/K, while it gave another, Fe₂VAl, a false gap of about 1 eV. In later tests with the DFT code on ScAs and WSi₂, whose bands overlap by over 1 eV, it had the right signs, and missed their small coefficients by up to 7 μV/K. Our only test on a doped crystal whose bands overlap by over 0.1 eV in r²SCAN was Cu₃SbSe₄, which is really a semiconductor, and there it missed measured coefficients by up to 370 μV/K."}, "notes": ["BoltzTraP2 interpolated the bands from 645 k-points that symmetry leaves distinct, and misses further points near the edges by about 11 meV.", "Each mass is that of one parabolic band with as many electrons and the same conductivity or Seebeck coefficient. Those are of the electrons alone, and count the undoped crystal's own among them.", "While one sign of carrier conducts, the coefficient depends on how the relaxation time changes with energy, and not on its length. The second set of values has scattering in proportion to the density of states, which in doped crystals missed measurements by more, nearly always falling short, and sometimes had the wrong sign. Among undoped semimetals it had the measured sign in CoSi, NbP, NbAs, TaAs and ScAs, but on r²SCAN's bands not in Fe₂VAl.", "Doping only moves the Fermi level in the static crystal's bands, which is crude at 10²¹ per cm³. Phonon drag and polarons are left out, and whether the crystal can be so doped or so heated isn't calculated."], "caution": "Some of these results are doubtful; see the notes after them.", "structure": {"cell": {"a": 7.014}, "sites": [["Sc", "4a", 0, 0, 0], ["Cu", "16e", 0.6252, 0.6252, 0.6252], ["In", "4c", 0.25, 0.25, 0.25]], "relaxed_in": "r²SCAN", "starting_structure": "a calculated one from the Materials Project"}, "values": {"net_doping_per_cm3": [1e+18, 1e+19, 1e+20, 1e+21], "seebeck_coefficient_microvolt_per_K": {"300 K": [20, 19, 5, -14], "600 K": [28, 27, 7, -32], "900 K": [33, 31, 13, -50]}, "seebeck_coefficient_with_scattering_by_density_of_states_microvolt_per_K": {"300 K": [-76, -77, -82, 24], "600 K": [-84, -83, -73, 29], "900 K": [-72, -71, -63, 26]}, "conductivity_over_relaxation_time_1e18_per_ohm_m_s": {"300 K": [38, 38, 36, 110], "600 K": [44, 44, 44, 100], "900 K": [54, 54, 54, 100]}, "undoped_seebeck_coefficient_microvolt_per_K": {"300 K": 20, "600 K": 29, "900 K": 33}, "undoped_seebeck_coefficient_with_scattering_by_density_of_states_microvolt_per_K": {"300 K": -76, "600 K": -84, "900 K": -72}, "undoped_conductivity_over_relaxation_time_1e18_per_ohm_m_s": {"300 K": 38, "600 K": 44, "900 K": 54}, "undoped_carriers_of_each_sign_per_cm3": {"300 K": 1.5e+20, "600 K": 1.9e+20, "900 K": 2.5e+20}, "fermi_level_above_the_conduction_band_bottom_eV": {"300 K": [0.28, 0.29, 0.31, 0.77], "600 K": [0.31, 0.31, 0.34, 0.75], "900 K": [0.35, 0.35, 0.38, 0.72]}, "conductivity_mass_in_electron_masses": {"300 K": [0.16, 0.16, 0.17, 0.27], "600 K": [0.17, 0.17, 0.18, 0.27], "900 K": [0.19, 0.19, 0.19, 0.28]}, "seebeck_mass_in_electron_masses": {"300 K": [0.34, 0.34, 0.34, 0.48], "600 K": [0.35, 0.35, 0.36, 0.54], "900 K": [0.37, 0.37, 0.38, 0.57]}, "highest_power_factor_over_relaxation_time_1e10_W_per_m_K2_s": {"300 K": 2.4, "600 K": 11, "900 K": 25}, "doping_at_that_power_factor_per_cm3": {"300 K": 4e+20, "600 K": 1e+21, "900 K": 1e+21}, "seebeck_coefficient_at_that_power_factor_microvolt_per_K": {"300 K": -22, "600 K": -32, "900 K": -50}, "overlap_of_these_bands_eV": 0.34}, "ground_state": {"method": "r²SCAN", "program": "dft", "energy_above_hull_meV_per_atom": 0, "magnetic_order": "none"}, "notes_on_the_results": {"notes": ["The bands are r²SCAN's, corrected by a fit to HSE06's own levels at 50 k-points. Near the edges the fit misses a point that is left out of it by about 9 meV, on average.", "The bands have an overlap of 0.34 eV, against an overlap of 0.33 eV in r²SCAN with spin–orbit coupling. A narrow gap or an overlap can change much with the method, and these results with it.", "Within 0.3 eV of their bottom, the conduction bands have minima at X (3 valleys). Valleys with a barrier of under 15 meV between them count as one.", "If the real crystal has a gap, even HSE06 may leave it too narrow or closed, since the structure was relaxed without one, which can move the bonds that set it.", "The undoped crystal's own electrons and holes change the coefficient by 10 μV/K or more up to 10²⁰ per cm³ at 300 K, up to 10²⁰ at 600 K and up to 10²⁰ at 900 K, and the second set's often at heavier doping and lower temperature too. Those values, of which some even have their sign reversed, hang on the overlap, and on giving electrons and holes the same relaxation time.", "The undoped values hang on the overlap, and the coefficient above all on the assumption that electrons and holes have the same relaxation time. At 300, 600 and 900 K the two sets disagree even in its sign, so the bands alone don't settle it.", "The highest power factor is sought among the dopings of 10¹⁷ to 10²¹ per cm³ that give the coefficient the carriers' own sign, and leave the Fermi level within 0.5 eV of the overlap. At 600 and 900 K it is still rising at one of those limits. At 300, 600 and 900 K its coefficient is under 100 μV/K in size, so the carriers' own conduction of heat would leave a poor thermoelectric."]}, "run_times": {"this_property": ["r²SCAN+SOC single point with band energies, 3 runs (6 atoms, 9×9×9 k-mesh): from 26 s (bands at 8 k-points) to 31 s (bands at 22 k-points) on 4 vCPUs (AMD EPYC), summing to 86 s.", "r²SCAN+SOC single point with band energies, 8 runs (6 atoms, 9×9×9 k-mesh): from 18 s (bands at 89 k-points) to 28 s (bands at 127 k-points) on 16 vCPUs (AMD EPYC), summing to 2.9 min.", "Gaussian-process model of a hybrid's correction to the bands, 4 runs: 2 to 4 s each on 4 vCPUs (Intel Xeon), summing to 12 s.", "HSE06+SOC single point with band energies, 3 runs (6 atoms, 4×4×4 k-mesh, light settings): from 4.1 min (bands at 12 k-points) to 5.0 min (bands at 18 k-points) on 16 vCPUs (AMD EPYC), summing to 13 min.", "BoltzTraP2, band interpolation and Boltzmann transport (6 atoms, 12 bands, 645 irreducible k-points): 30 s on 4 vCPUs (Intel Xeon).", "BoltzTraP2, band interpolation and search for valleys (6 atoms, 12 bands, 645 irreducible k-points): 33 s on 4 vCPUs (Intel Xeon).", "Together these used 4.5 vCPU-hours."]}}